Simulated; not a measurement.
{"defect": "B in place of Si", "place": "1.5 Å into the amorphous SiO₂ from interface 2, the C face, (000-1), of 4H-SiC under SiO₂", "stack": "SiO₂ on the polar faces of 4H-SiC", "series": ["an impurity on one Si site of amorphous SiO₂ (at atom Si206) in a stack of SiO₂ on the polar faces of 4H-SiC, by its element"], "model": "The clean cell has 282 atoms and is 11.1 × 11.1 Å in the plane. It repeats 15 Å of 4H-SiC and 11 Å of amorphous SiO₂, with no vacuum. In the plane the 4H-SiC has r²SCAN's lattice constant (a = 3.078 Å). The film is one small, fully bonded network of about 2.2 g/cm³, which stands in for the glass. Interface 1 has 11 Si–O bonds to the film, with one C adatom on three Si. Interface 2 has eight C–Si and three C–O bonds to the film. The cell is one of 48 networks that were annealed by switching bonds under a model of springs, with eight H atoms on chosen sorts of site. The learned potential PET-MAD relaxed the lowest, and r²SCAN chose among eight for a low energy, a clean gap, a small field in the channel and a usual density. The cell was aged until 47 anneals and pushes with PET-MAD proposed nothing that r²SCAN put 0.01 eV lower. r²SCAN then relaxed its atoms and its period. A real interface has many local structures, and this is only one.", "method": "Plane-wave PAW DFT in our DFT code, with waves that fade out about a cutoff of 510 eV and end at 561, the one k-point (¼, ¼, ¼) and 0.01 eV of Gaussian smearing. The meta-GGA r²SCAN and the screened hybrid HSE06 each relaxed all the atoms, at a fixed lattice. The learned potential PET-MAD, which knows no charge, relaxed 48 starts near this site and proposed 8 forms. Rough neutral single points, and then the relaxed states' orbitals, suggested which charges could be stable with the Fermi level between about -1.6 and 4.7 eV on HSE06's scale below. No charge past ±4 was tried, nor past ±2 in a cell that differs from the clean one only by an O atom or an added H. r²SCAN relaxed the likeliest forms, and some that were built by rule, with the charge +1, 0 or −1. In each charge that it held, it also relaxed any new form among the lowest two that another learned potential found from those forms and 32 or more distortions. That search had two rounds, whose starts and forms are counted together, repeats included. The second had more and other distortions, and handed up to twice as many forms to r²SCAN. HSE06 relaxed the lowest of them and further starts, with the charge +1, 0 or −1. Each charge's lowest state was then solved again, in every functional, with a free spin and a search for lower electronic states. A charge counts only if it stays at the defect. Its periodic images are removed by this study's own solution of Komsa and Pasquarello's model, with a Gaussian charge and a fitted dipole between layers of calculated permittivity, lined up at the far atoms. As a check, HSE06 relaxed each state again in a cell of twice the area, without that search. A layer's band edges are calculated apart, in the same functional on a k-mesh, and lined up by the potential at its inner atoms. They are the bulk material's, and lack a thin layer's confinement, though a monolayer's are those of the lone sheet. A crystal's have r²SCAN's shift from spin–orbit coupling, which nothing else has, and a glass's lie in the tails of its bands. No energy has vibrations or temperature.", "known_errors": "Against 10 measured levels of dangling bonds at Si and SiC under SiO₂, HSE06 was 0.58 eV off on average (28% of the gap). That failed our check, as it did no better between like cases than predicting no change. On Si its +1/0 levels were on average 0.31 eV too low (28%), and its 0/−1 levels 0.13 eV too high (12%). On SiC those of a C adatom over a second-layer C, which may not be the measured centre, were 2.01 eV too high (62%). On the hollow site, which was tried afterwards, its +1/0 level was 0.43 eV too low (13%), and its 0/−1 level 0.92 eV too high (28%). Against 46 measured levels of main-group defects in bulk crystals, placed in the middle of such stacks' channels, HSE06 gave a value for 43, and was 0.13 eV off on average (7% of the gap). That missed our marks, but beat predicting no change between like cases. Against 24 measured levels of transition metals placed likewise, HSE06 was 0.18 eV off on average (13% of the gap). That passed our check. Against 9 measured levels in insulators, which are less surely assigned, HSE06 gave a value for 7, and was 0.54 eV off on average (8% of the insulator's calculated gap), mostly too low. That missed our marks, but beat predicting no change between like cases. Against 36 measured valence offsets at insulators, HSE06 was 0.73 eV off on average (36% of their size), mostly too low. That missed our marks, but beat predicting no change between like cases. HSE06's isotropic hyperfine couplings were a median of 22% from 9 measured ones. That missed our marks, but beat predicting no change between like cases. This stack's HSE06 barrier for holes from 4H-SiC into amorphous SiO₂, at its (0001) face, is 0.64 eV (23%) under the median of 4 laboratories' measurements, which span 1.1 eV. This stack's HSE06 barrier for electrons from the valence edge of 4H-SiC into amorphous SiO₂, at its (0001) face, is 0.72 eV (12%) under one laboratory's measurement. A 4×4 k-mesh moved r²SCAN's formation energies of seven defects by up to 0.03 eV (about 1%) in a stack on Si that is 12 Å wide, and a Si vacancy's by 0.18 eV (about 5%) in one of 11 Å. The search for forms had one round unless the method says two, and it can miss a lower one, above all in a glass. After one round, a harder search put some charge over 0.1 eV lower in r²SCAN in 18 of 70 random defects, by 0.55 eV on average (19% of those formation energies) and up to 1.3. After two, a third round did so in 8 of 50 others, by 0.47 eV on average (23% of those formation energies) and up to 1.0. A state with fewer than two unpaired electrons had our DFT code's light search for lower electronic states, and its standard one lowered none of 180 such states. In 139 defects, VASP's r²SCAN levels on the same structures differed by 0.02 eV on average (0.8% of the first layer's HSE06 gap).", "notes": ["In charge +1 the atoms ended in different forms in HSE06 and r²SCAN, so part of their difference is one of structure.", "The defect may have further levels in its own layer's wider gap, since a charge whose orbital lies in the bands of 4H-SiC can't be kept on it here."], "conventions": "Edges, levels and orbitals count from each functional's own valence edge of 4H-SiC, where that layer comes nearest to the defect. A formation energy has the Fermi level there, and exchanges atoms with α-rhombohedral B and Si. A solid element has its r²SCAN structure, a dense k-mesh, and no spin unless it's Cr, Mn, Fe, Co or Ni. Atoms keep their numbers in the clean stack. The near atoms' places count from the defect's centre, with z across the layers. Each is at its periodic image nearest that, so a bond may cross the cell's edge. An IAO charge is an atom's charge in our DFT code's intrinsic atomic orbitals. A distortion includes any shift of whole layers against each other, which so small a cell can exaggerate.", "the_site_in_the_clean_stack_in_HSE06": {"atoms": [{"atom": "Si206", "bonds_angstrom": ["O 1.598", "O 1.605", "O 1.612", "C 1.846"], "bond_angles_degrees": [105.8, 107.1, 109.1, 110.7, 110.8, 113.3], "iao_charge": 1.66}]}, "band_edges_eV": {"HSE06": {"4H-SiC": {"valence": 0.0, "conduction": 3.13}, "amorphous SiO₂": {"valence": -2.29, "conduction": 5.18}}, "HISS": {"4H-SiC": {"valence": 0.0, "conduction": 3.67}, "amorphous SiO₂": {"valence": -2.61, "conduction": 5.93}}, "TASK": {"4H-SiC": {"valence": 0.0, "conduction": 2.96}, "amorphous SiO₂": {"valence": -2.05, "conduction": 6.44}}, "r²SCAN": {"4H-SiC": {"valence": 0.0, "conduction": 2.6}, "amorphous SiO₂": {"valence": -1.86, "conduction": 4.5}}, "G₀W₀ from HSE06, in the bulk crystal, on HSE06's scale, with no like correction to the defect's levels": {"known_error": "G₀W₀'s edges aren't shown to be better than the hybrids'. It has no vertex terms or vibrations, its gap of Si is 1.41 eV, or 26% over the 1.12 measured at room temperature, and a start from r²SCAN made seven crystals' gaps 6 to 15% narrower.", "4H-SiC": {"valence": -0.68, "conduction": 3.01}}}, "lowest held charges as the Fermi level rises through the gap of 4H-SiC": {"HSE06": ["+1", "0", "−1"], "HISS": ["+1", "0", "−1"], "TASK": ["0", "−1"], "r²SCAN": ["0", "−1"]}, "charge_transition_levels": [{"charges": "+1/0", "eV": {"HSE06": 0.27, "HISS": 0.44, "TASK": -0.53, "r²SCAN": -0.16}, "against 4H-SiC": {"in the gap": ["HSE06", "HISS"], "under the valence edge": ["TASK", "r²SCAN"]}, "in_HSE06": {"both_charges_can_be_the_lowest": true, "mass_weighted_distortion_angstrom_root_u": 5.4, "note": "The two charges differ in their bonds, so the distortion and any relaxation energy include that rebonding, which may have a barrier.", "from the edges of 4H-SiC, eV": {"over_valence": 0.27, "under_conduction": 2.87}, "from the edges of amorphous SiO₂, eV": {"over_valence": 2.55, "under_conduction": 4.92}, "eV in a cell of twice the area": 0.29}}, {"charges": "0/−1", "eV": {"HSE06": 1.12, "HISS": 1.54, "TASK": 0.95, "r²SCAN": 0.81}, "against 4H-SiC": {"in the gap": ["HSE06", "HISS", "TASK", "r²SCAN"]}, "in_HSE06": {"both_charges_can_be_the_lowest": true, "mass_weighted_distortion_angstrom_root_u": 2.5, "note": "The two charges differ in their bonds, so the distortion and any relaxation energy include that rebonding, which may have a barrier.", "from the edges of 4H-SiC, eV": {"over_valence": 1.12, "under_conduction": 2.01}, "from the edges of amorphous SiO₂, eV": {"over_valence": 3.41, "under_conduction": 4.06}, "at the fixed atoms of charge 0": {"vertical_level_eV": 2.46, "relaxation_energy_eV": 1.34}, "eV in a cell of twice the area": 1.12}}], "U = E(q+1) + E(q−1) − 2E(q), in eV, by q": {"0": {"HSE06": 0.86, "HISS": 1.1, "TASK": 1.48, "r²SCAN": 0.97}}, "charge_states": [{"charge": "+1", "formation_energy_eV": {"HSE06": 2.02, "HISS": 1.94, "r²SCAN": 2.37}, "in_HSE06": {"net_spin_moment_mu_B": 0, "atoms": [{"atom": "B283", "bonds_angstrom": {"O266": 1.331, "O251": 1.332, "O237": 1.456}, "bond_angles_degrees": [114.3, 116.5, 129.0], "iao_charge": 0.71}], "new_bonds_angstrom": {"C11–O237": 1.58, "O237–B283": 1.46, "O251–B283": 1.33, "O266–B283": 1.33}, "largest_move_of_a_host_atom_angstrom": {"within 5 Å": 1.14, "beyond": 0.35}, "included_correction_for_periodic_images_eV": 0.14, "near_atoms_angstrom": {"B283": [-0.14, 0.2, 0.06], "O237": [0.44, -0.87, 0.86], "O266": [0.66, 1.23, -0.22], "O251": [-1.43, 0.05, -0.22], "C11": [0.12, -0.39, 2.33], "Si209": [0.85, -2.62, 0.54], "Si213": [2.1, 1.92, 0.26], "Si198": [-2.94, 0.28, 0.38], "O273": [-0.32, -3.03, -0.46], "H187": [-0.91, 2.73, 1.16], "Si16": [-1.25, 0.94, 2.82], "H186": [3.02, -0.94, 1.24], "Si27": [1.79, 0.26, 2.92], "H185": [-2.08, -2.54, 1.27], "O263": [3.26, 1.33, -0.65], "Si21": [-0.44, -2.05, 3.02], "O246": [-3.28, 1.77, -0.16]}}, "change of HSE06's formation energy in a cell of twice the area, eV": -0.05, "higher_forms_without_the_electronic_search": {"HSE06": [{"eV_higher": 0.18, "net_spin_moment_mu_B": 0, "new_bonds_angstrom": {"O237–B283": 1.37, "O251–B283": 1.36, "O266–B283": 1.36}}], "r²SCAN": [{"eV_higher": 0.2, "net_spin_moment_mu_B": 0, "new_bonds_angstrom": {"C11–O237": 1.64, "O237–B283": 1.46, "O251–B283": 1.33, "O266–B283": 1.34}}]}}, {"charge": "0", "formation_energy_eV": {"HSE06": 2.29, "HISS": 2.38, "r²SCAN": 2.21}, "in_HSE06": {"net_spin_moment_mu_B": 1, "atoms": [{"atom": "B283", "bonds_angstrom": {"O237": 1.362, "O251": 1.367, "O266": 1.367}, "bond_angles_degrees": [117.2, 121.2, 121.5], "iao_charge": 0.68}, {"atom": "C11", "bonds_angstrom": {"Si16": 1.828, "Si21": 1.839, "Si27": 1.839}, "bond_angles_degrees": [115.1, 116.2, 116.6], "iao_charge": -0.83, "iao_charge_in_the_clean_stack": -1.13}], "new_bonds_angstrom": {"O237–B283": 1.36, "O251–B283": 1.37, "O266–B283": 1.37}, "largest_move_of_a_host_atom_angstrom": {"within 5 Å": 0.25, "beyond": 0.1}, "hirshfeld_spins": {"C11": 0.56}, "hyperfine_couplings_MHz": [{"atom": "C11", "isotope": "C-13", "isotropic": 87.7, "principal_values": [22.8, 22.9, 217.3]}, {"atom": "Si16", "isotope": "Si-29", "isotropic": 31.0, "principal_values": [29.6, 30.5, 33.0]}, {"atom": "Si21", "isotope": "Si-29", "isotropic": 31.5, "principal_values": [30.6, 31.0, 32.9]}, {"atom": "Si27", "isotope": "Si-29", "isotropic": 31.3, "principal_values": [30.5, 30.6, 32.8]}], "localised_orbitals": [{"eV": 2.38, "spin": "down", "filling": 0.0, "share_on_the_near_atoms": 0.76, "largest_shares": {"C11": 0.52}}], "included_correction_for_periodic_images_eV": 0.0, "near_atoms_angstrom": {"B283": [0.0, 0.0, 0.0], "O237": [0.82, -1.08, 0.06], "O251": [-1.36, -0.15, -0.05], "O266": [0.59, 1.23, -0.1], "C11": [0.02, -0.23, 2.54], "Si213": [2.05, 1.87, 0.28], "Si209": [0.91, -2.68, 0.34], "Si198": [-2.85, 0.24, 0.44], "H187": [-0.93, 2.7, 1.2], "H186": [2.97, -0.92, 1.22], "Si16": [-1.28, 1.0, 2.92], "O273": [-0.34, -3.33, -0.45], "Si27": [1.75, 0.28, 2.9], "H185": [-2.12, -2.52, 1.26], "O263": [3.24, 1.26, -0.61], "Si21": [-0.42, -1.97, 2.92], "O246": [-3.19, 1.73, -0.12]}}, "change of HSE06's formation energy in a cell of twice the area, eV": -0.03}, {"charge": "−1", "formation_energy_eV": {"HSE06": 3.41, "HISS": 3.92, "r²SCAN": 3.03}, "in_HSE06": {"net_spin_moment_mu_B": 0, "atoms": [{"atom": "B283", "bonds_angstrom": {"O237": 1.44, "O251": 1.462, "O266": 1.463, "C11": 1.719}, "bond_angles_degrees": [106.7, 107.5, 109.3, 109.7, 111.1, 112.5], "iao_charge": 0.52}], "new_bonds_angstrom": {"C11–B283": 1.72, "O237–B283": 1.44, "O251–B283": 1.46, "O266–B283": 1.46}, "largest_move_of_a_host_atom_angstrom": {"within 5 Å": 0.23, "beyond": 0.08}, "included_correction_for_periodic_images_eV": 0.13, "near_atoms_angstrom": {"B283": [0.01, -0.08, 0.55], "O266": [0.59, 1.17, 0.07], "O251": [-1.36, -0.2, 0.05], "O237": [0.84, -1.14, 0.04], "C11": [0.01, -0.2, 2.26], "Si213": [2.02, 1.85, 0.32], "Si209": [0.92, -2.69, 0.33], "Si198": [-2.83, 0.21, 0.46], "H187": [-0.9, 2.69, 1.21], "Si16": [-1.25, 0.98, 2.9], "H186": [2.94, -0.93, 1.23], "Si27": [1.7, 0.28, 2.88], "O273": [-0.33, -3.4, -0.43], "Si21": [-0.41, -1.91, 2.86], "H185": [-2.14, -2.49, 1.25], "O263": [3.23, 1.27, -0.58], "O246": [-3.2, 1.7, -0.12]}}, "change of HSE06's formation energy in a cell of twice the area, eV": -0.03}], "to_add_to_HSE06's_formation_energies_eV": {"with Si from amorphous SiO₂ that is in equilibrium with the element O": -8.58}, "agreement_of_the_functionals": {"formation_energies_of_one_sign": "3 of 3"}, "run_times": ["r²SCAN relaxation in our DFT code (282 atoms): 48 s on 16 vCPUs (AMD EPYC).", "search of the defect's forms with the learned potential PET-MAD, 2 runs (282 atoms): 243 to 394 s each on 16 vCPUs (AMD EPYC, Intel Xeon).", "r²SCAN single point with a search for lower states in our DFT code (282 atoms): 100 s on 16 vCPUs (AMD EPYC).", "r²SCAN rough single points on the proposed forms in our DFT code, 2 runs (282 atoms): 104 to 106 s each on 16 vCPUs (AMD EPYC 9755).", "r²SCAN relaxation in our DFT code, 7 runs (282 atoms): 10 to 16 s each on one H100.", "relaxations with a learned potential, and not DFT, 6 runs (282 atoms): 6 to 16 s each on one shared H100.", "r²SCAN single point with a search for lower states in our DFT code, 3 runs (282 atoms): 11 to 32 s each on one H100.", "HSE06 relaxation in our DFT code (282 atoms): 221 s on 16 vCPUs (AMD EPYC).", "HSE06 single point with a search for lower states in our DFT code (282 atoms): 29 s on one H200.", "HSE06 relaxation in our DFT code, 7 runs (282 to 564 atoms): 15 to 52 s each on one H100.", "HSE06 single point with a search for lower states in our DFT code, 4 runs (282 atoms): 31 to 34 s each on one H100.", "HISS single point with a search for lower states in our DFT code, 3 runs (282 atoms): 45 to 53 s each on one H100.", "HISS single point with a search for lower states in our DFT code (282 atoms): 53 s on one H200.", "TASK single point with a search for lower states in our DFT code, 3 runs (282 atoms): 13 s each on one H100.", "TASK single point with a search for lower states in our DFT code (282 atoms): 84 s on 16 vCPUs (AMD EPYC).", "HSE06 relaxation in our DFT code (564 atoms): 32 s on one H200."]}